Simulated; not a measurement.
{"formula": "BaMg3Cu", "space_group": "Pm-3m", "property": "plasma frequency and Fermi velocity", "method": {"name": "r²SCAN", "program": "The DFT code and BoltzTraP2 26.3.1", "known_error": "In our tests on 28 metals, its plasma frequencies missed the measured ones by 13% in the median and were mostly too high, most of all in the magnets Fe and FeSn, at 1.7 and 2.6 times the measured."}, "notes": ["BoltzTraP2 interpolated the bands from 70 irreducible k-points. The sums over the Fermi surface are at 300 K, without spin–orbit coupling. The plasma frequency is Drude's, unscreened. All electrons are taken to have one mean free path λ, which isn't calculated. Correlations that make electrons heavier are left out.", "These are the figures of the magnetic order that is given, and can change much with that order.", "The remaining notes are on the crystal's structure and ground state.", "r²SCAN can give a metal moments that are too large, or that the real one lacks, and can choose the wrong order."], "values": {"plasma_frequency_eV": 3.08, "rms_fermi_velocity_1e5_m_per_s": 5.45, "resistivity_times_mean_free_path_1e-16_ohm_m2": 31.4, "spin_polarisation_of_current_percent": 56}, "structure": {"cell": {"a": 5.128}, "sites": [["Ba", "1a", 0, 0, 0], ["Mg", "3c", 0, 0.5, 0.5], ["Cu", "1b", 0.5, 0.5, 0.5]], "relaxed_in": "r²SCAN", "starting_structure": "a calculated one from the Alexandria database"}, "ground_state": {"method": "r²SCAN", "program": "dft", "energy_above_hull_meV_per_atom": 70, "magnetic_order": "ferromagnetic"}, "notes_on_the_results": {"notes": ["The mean plasma frequency is 2.72 eV for the majority spin and 1.44 eV for the minority spin, which add in squares. In these sums the two spins have 0.23 and 0.10 states per eV and atom, with root-mean-square velocities of 5.78 and 4.63 × 10⁵ m/s. With one relaxation time, the current's spin polarisation is 56%, in favour of the majority spin."]}, "run_times": {"this_property": ["r²SCAN single point with band energies, 2 runs (5 atoms, 686 k-points, spin-polarised): 13 s (bands at 35 k-points) and 18 s (bands at 70 k-points) on 4 vCPUs (AMD EPYC).", "r²SCAN single point with band energies (5 atoms, 686 k-points, bands at 320 k-points, spin-polarised): 20 s on 16 vCPUs (Intel Xeon).", "BoltzTraP2, band interpolation and Boltzmann transport, 2 runs (5 atoms, 9 bands): 10 s (70 irreducible k-points) and 13 s (35 irreducible k-points) on 4 vCPUs (AMD EPYC).", "Together these used 8.9 vCPU-minutes."]}}